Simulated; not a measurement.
{"formula": "U2Np3TaN6", "space_group": "C2/m", "property": "relaxed structure and formation energy", "method": {"name": "r²SCAN", "program": "dft", "known_error": "On compounds of Pa to Cm in our tests, with or without rVV10, it missed over 50 measured formation enthalpies by 0.07 to 0.08 eV per atom and 147 volumes by 2.2% on average."}, "notes": ["A learned potential took the relaxation's first steps, and DFT finished it. No distortion of lower symmetry was looked for, except any that an order of spins or orbitals brings, so the crystal may be unstable against one.", "The values with spin–orbit coupling rest on a further run, with no atom moved and the spins started along c. All the others leave it out. With Pa to Cm we haven't tested the coupling's effect on the formation energy against measurement, and it can differ much between functionals and between programs.", "The hull is built from a list of measured and predicted phases of these elements, in the same method. Most of those were relaxed by a learned potential and then loosely by DFT, which in a few left the potential's cell as it was.", "In our tests the cohesive energies of 22 transition metals missed by 0.4 eV per atom on average, and a compound carries its elements' errors in proportion.", "In our tests the cohesive energies of Th to Cm missed by up to 1 eV per atom.", "The states at the Fermi level are averaged over about 0.1 eV.", "A label such as Np1 counts that element's sites, in the structure's order.", "Our list of phases has no other structure of this formula, so none was compared.", "A partly filled 5f shell has several states in r²SCAN, and a calculation can end in one that is up to 0.1 eV per atom above the lowest, with another gap and another ranking of the magnetic orders. In our tests, r²SCAN's volumes for metals with moments on uranium, plutonium or americium ran from 6% too small to 15% too large. In our tests against measurement, r²SCAN bound U₂N₃ too strongly, by 0.12 to 0.15 eV per atom, though it had UN's formation energy right.", "The moments on uranium and neptunium are the spins alone, without the orbital moment, which opposes the spin and is usually as large or larger. The real moments on uranium and neptunium, and their order, may be quite different, and in many such metals they vanish.", "Uranium and neptunium have no stable isotopes, so this crystal is radioactive.", "DFT can miss strong correlation in the 5f bands of uranium and neptunium, so the real states at the Fermi level may be quite different.", "r²SCAN can give a metal moments that are too large, or that the real one lacks, and can choose the wrong order."], "caution": "Some of these results are doubtful; see the notes after them.", "values": {"formation_energy_eV_per_atom": -1.52, "energy_above_hull_meV_per_atom": 16, "cohesive_energy_eV_per_atom": 6.58, "band_gap_eV": 0.0, "states_at_fermi_level_per_eV_per_atom": 0.51, "unenhanced_sommerfeld_coefficient_mJ_per_K2_per_mol_of_atoms": 1.19, "density_g_per_cm3": 14.48, "volume_Å3_per_atom": 13.88, "magnetic_order": "ferrimagnetic", "kind_of_order_is_decided_in_this_method": true, "net_moment_μB_per_formula_unit": 8.7, "formation_energy_with_spin_orbit_eV_per_atom": -1.541, "band_gap_with_spin_orbit_eV": 0.0, "states_at_fermi_level_with_spin_orbit_per_eV_per_atom": 0.76, "dimensions_of_bonding": 3, "is_polar": false, "nearest_neighbours_Å": {"Ta–N": 2.22, "U–N": 2.36, "Np–N": 2.46}, "neighbours": {"U": "6 N at 2.36 Å, 3 U (1 at 3.38 and 2 at 3.40 Å), 3 Ta (2 at 3.38 and 1 at 3.40 Å) and 6 Np (2 at 3.40 and 4 at 3.41 Å) [UN₆ octahedron, angles 81 to 95°]", "Np1": "6 N (4 at 2.46 and 2 at 2.57 Å), 6 Np (2 at 3.38 and 4 at 3.39 Å), 4 U at 3.40 Å and 2 Ta at 3.41 Å [NpN₆ octahedron, angles 81 to 99°]", "Np2": "6 N (4 at 2.46 and 2 at 2.58 Å), 6 Np (3 at 3.38, 2 at 3.39 and 1 at 3.42 Å), 4 U at 3.41 Å and 2 Ta at 3.41 Å [NpN₆ octahedron, angles 81 to 96°]", "Ta": "6 N (4 at 2.22 and 2 at 2.24 Å), 6 U (4 at 3.38 and 2 at 3.40 Å) and 6 Np at 3.41 Å [TaN₆ octahedron]", "N1": "1 Ta at 2.24 Å, 2 U at 2.36 Å and 3 Np (2 at 2.46 and 1 at 2.57 Å)", "N2": "1 Ta at 2.22 Å, 2 U at 2.36 Å and 3 Np (2 at 2.46 and 1 at 2.58 Å)"}, "lowest_mixture_of_other_formulas": [{"formula": "UNp5N6", "space_group": "C2/m", "share_of_atoms": 0.5, "formation_energy_eV_per_atom": -1.564, "structure_is_from": "Alexandria"}, {"formula": "UTaN2", "space_group": "Pnma", "share_of_atoms": 0.333, "formation_energy_eV_per_atom": -1.486, "structure_is_from": "the Materials Project"}, {"formula": "UNpN2", "space_group": "R-3m", "share_of_atoms": 0.167, "formation_energy_eV_per_atom": -1.55, "structure_is_by_analogy": true}], "energy_above_that_mixture_meV_per_atom": 16}, "structure": {"cell": {"a": 5.866, "b": 10.18, "c": 5.911, "beta": 109.33}, "sites": [["U", "4g", 0, 0.166, 0], ["Np", "2c", 0, 0, 0.5], ["Np", "4h", 0, 0.3321, 0.5], ["Ta", "2b", 0, 0.5, 0], ["N", "4i", 0.2585, 0, 0.2242], ["N", "8j", 0.2308, 0.3422, 0.2209]], "relaxed_in": "r²SCAN", "before_relaxation": {"source": "a calculated one from the Alexandria database", "space_group": "C2/m", "cell": {"a": 5.865, "b": 10.137, "c": 5.838, "beta": 109.53}, "sites": [["U", "4g", 0, 0.166, 0], ["Np", "2c", 0, 0, 0.5], ["Np", "4h", 0, 0.3316, 0.5], ["Ta", "2b", 0, 0.5, 0], ["N", "4i", 0.2632, 0, 0.2362], ["N", "8j", 0.2347, 0.3416, 0.2303]]}}, "notes_on_the_results": {"notes": ["Through its 6 N, U shares edges with 3 U, 6 Np and 3 Ta, and corners with 6 Np. Through its 6 N, each Np shares edges with 4 U, 6 Np and 2 Ta, and corners with 4 U and 2 Ta. Through its 6 N, Ta shares edges with 6 U and 6 Np, and corners with 6 Np.", "The formation energy is relative to α-U, α-Np, bcc Ta and N₂ molecules.", "Spin–orbit coupling's change in the states at the Fermi level is so large that it may come from a sharp peak in the density of states, and is then unreliable."]}, "run_times": {"relaxation_and_ground_state": ["The learned potential PET-OMat, first guess at the structure, which DFT may not use (12 atoms): 8 s on 4 vCPUs (AMD EPYC).", "r²SCAN single point, 2 runs (12 atoms): 1.8 min (192 k-points, light settings) and 2.3 min (4×4×4 k-mesh, spin-polarised) on 4 vCPUs (Intel Xeon).", "r²SCAN single point, 19 runs (spin-polarised): from 63 s (12 atoms, 192 k-points, light settings) to 21 min (24 atoms, 315 k-points) on 16 vCPUs (Intel Xeon), summing to 75 min.", "r²SCAN relaxation, 3 runs (spin-polarised): from 13 min (12 atoms, 294 k-points, 9 steps) to 49 min (24 atoms, 140 k-points, 8 steps) on 16 vCPUs (Intel Xeon), summing to 86 min.", "r²SCAN single point with band energies (12 atoms, 576 k-points, bands at 402 k-points, spin-polarised): 6.0 min on 16 vCPUs (Intel Xeon).", "r²SCAN single point with density of states (12 atoms, 5×5×5 k-mesh, 10×10×10 k-mesh for the density of states, spin-polarised): 79 s on 16 vCPUs (Intel Xeon).", "r²SCAN+SOC single point with density of states (12 atoms, 5×5×5 k-mesh, 10×10×10 k-mesh for the density of states): 10 min on 16 vCPUs (Intel Xeon).", "Together these used 48 vCPU-hours."]}}